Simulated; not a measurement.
{"formula": "W2IrPt", "space_group": "Pmm2", "property": "optical response and colour of a metal", "method": {"name": "r²SCAN", "program": "dft", "known_error": "In our tests on 21 metals, its reflectance near 633 nm missed the measured one by 4 percentage points in the median, but by 19 to 28 in copper, TiN and AuAl₂, and in an earlier test by 38 in VN."}, "notes": ["The spectrum is that of independent particles, without local fields or spin–orbit coupling. The free electrons' damping isn't calculated, but taken as 0.1 eV. The transitions between bands are smeared by 0.1 eV, and their lifetimes, which would smooth peaks and dips, are left out.", "A reflectance is a flat surface's at normal incidence, and the colour is that of its mirror reflection in daylight. They and ε are means over polarisations. The film is free-standing and has that mean ε, and the sunlight is AM1.5G. The sphere is far smaller than the wavelength, and a value for a range is a mean over photon energy. The dip is the lowest clear local minimum from 390 to 750 nm, and its place is only rough.", "The lowest plasmon is taken as the first energy at which ε₁ rises through zero with an ε₂ under 2, or under 5 if that zero is sharp."], "values": {"unscreened_plasma_energy_of_free_electrons_eV": 5.5, "least_unscreened_plasma_energy_over_polarisations_eV": 4.04, "polarisation_of_plasmon_and_onset": "along a", "lowest_plasmon_eV": null, "interband_onset_eV": null, "reflectance_percent": {"450 nm": 53, "550 nm": 52, "633 nm": 50, "650 nm": 50}, "permittivity_at_633_nm": {"ε1": 9.2, "ε2": 21}, "dip_in_reflectance": {"wavelength_nm": 650, "reflectance_percent": 50}, "interband_ε2": {"0.5 eV": 39, "0.75 eV": 36, "1 eV": 38, "1.25 eV": 30, "1.5 eV": 26, "2 eV": 20, "3 eV": 28, "5 eV": 17}, "colour_CIELAB": {"L*": 77, "a*": -1, "b*": -2, "C*": 2}, "sunlight_absorbed_by_an_opaque_piece_percent": 42, "daylight_through_a_10_nm_film_percent": 19, "width_of_hyperbolic_range_eV": 0.0, "absorption_of_a_small_sphere_in_water_um2_per_um3": {"400 to 700 nm": 7.9, "700 to 1350 nm": 4.8}, "mean_interband_ε2_from_800_to_2500_nm": 34}, "structure": {"cell": {"a": 2.755, "b": 4.464, "c": 4.89}, "sites": [["W", "1a", 0, 0, 0], ["W", "1b", 0, 0.5, 0.3366], ["Ir", "1c", 0.5, 0, 0.497], ["Pt", "1d", 0.5, 0.5, 0.8382]], "relaxed_in": "r²SCAN", "starting_structure": "a calculated one from the Alexandria database"}, "ground_state": {"method": "r²SCAN", "program": "dft", "energy_above_hull_meV_per_atom": 0, "magnetic_order": "none"}, "notes_on_the_results": {"notes": ["The free electrons' plasma energy is 5.50 eV (6.5 along a, 5.7 along b and 4.0 along c). The plasmon is given for light polarised along a, where the crystal conducts best. That polarisation's ε₁ first rises through zero at 1.19 eV, but with an ε₂ of 33 that is too damped to count as a plasmon. That polarisation has no plasmon up to 24 eV.", "Up to 8 eV, the mean ε₂ of the transitions between bands has a local peak of 29 at 3.1 eV. For light polarised along a, the ε₂ of the transitions between bands is already over 1 at 0.3 eV, the lowest energy that is looked at, so no onset is given.", "At 633 nm, by axis, ε is 7.4 + 26i along a, 6.0 + 24i along b and 14 + 13i along c. Depending on the polarisation, it reflects 54% along a, 53% along b and 42% along c, a contrast of 12 points.", "The absorption of a small sphere of it in water has no strong, clear peak between 0.5 and 5 eV, but rises to 31 μm² per μm³ by 5 eV. The sphere's plasmon needs ε₁ near −3.5 and a small ε₂.", "From 1.14 eV to 1.64 eV, ε₁ is negative for one polarisation and positive for another, and that is the widest of several such stretches. But to count as hyperbolic it has to be larger in size than ε₂ in both, and no such range is 0.05 eV wide. Within that stretch it comes nearest at 1.24 eV, where ε is 1.1 + 34i along a, −3.4 + 31i along b and 1.1 + 30i along c."]}, "run_times": {"this_property": ["r²SCAN single point with independent-particle optics (4 atoms, 924 k-points, 462-point k-mesh for the optics, 73 bands, k·p interpolation between the k-points): 63 s on 4 vCPUs (AMD EPYC)."]}}